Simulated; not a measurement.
{"formula": "Y5ScMg4", "space_group": "P4/mmm", "property": "plasma frequency and Fermi velocity", "method": {"name": "r²SCAN", "program": "The DFT code and BoltzTraP2 26.3.1", "known_error": "In our tests on 28 metals, its plasma frequencies missed the measured ones by 13% in the median and were mostly too high, most of all in the magnets Fe and FeSn, at 1.7 and 2.6 times the measured."}, "notes": ["BoltzTraP2 interpolated the bands from 722 irreducible k-points. The sums over the Fermi surface are at 300 K, without spin–orbit coupling. The plasma frequency is Drude's, unscreened. All electrons are taken to have one mean free path λ, which isn't calculated. Correlations that make electrons heavier are left out.", "These are the figures of the magnetic order that is given, and can change much with that order.", "The remaining notes are on the crystal's structure and ground state.", "r²SCAN can give a metal moments that are too large, or that the real one lacks, and can choose the wrong order."], "structure": {"cell": {"a": 3.753, "c": 19.921}, "sites": [["Y", "1a", 0, 0, 0], ["Y", "2g", 0, 0, 0.1957], ["Y", "2g", 0, 0, 0.3947], ["Sc", "1d", 0.5, 0.5, 0.5], ["Mg", "2h", 0.5, 0.5, 0.0982], ["Mg", "2h", 0.5, 0.5, 0.2949]], "relaxed_in": "r²SCAN", "starting_structure": "a calculated one from the Alexandria database"}, "values": {"plasma_frequency_eV": 1.87, "rms_fermi_velocity_1e5_m_per_s": 2.03, "resistivity_times_mean_free_path_1e-16_ohm_m2": 32.4, "lowest_plasma_frequency_eV": 0.96, "highest_plasma_frequency_eV": 2.18, "resistivity_times_mean_free_path_along_best_axis_1e-16_ohm_m2": 23.8, "resistivity_times_mean_free_path_along_worst_axis_1e-16_ohm_m2": 117}, "ground_state": {"method": "r²SCAN", "program": "dft", "energy_above_hull_meV_per_atom": 21, "magnetic_order": "antiferromagnetic"}, "notes_on_the_results": {"notes": ["The plasma frequency is 2.18 eV in the ab plane and 0.96 along c, with a root mean square of 1.87. On their own k-mesh, these sums have 0.91 states per eV and atom at the Fermi level.", "The resistivity times λ is 23.8 × 10⁻¹⁶ Ω m² in the ab plane and 117 along c, with a harmonic mean of 32.4."]}, "run_times": {"this_property": ["r²SCAN single point with band energies, 10 runs (20 atoms, 162 k-points, spin-polarised): from 44 s (bands at 28 k-points) to 2.9 min (bands at 320 k-points) on 16 vCPUs (AMD EPYC), summing to 21 min.", "BoltzTraP2, band interpolation and Boltzmann transport, 5 runs (20 atoms, 38 bands): from 4 s (64 irreducible k-points) to 18 s (722 irreducible k-points) on 4 vCPUs (AMD EPYC), summing to 38 s.", "Together these used 5.8 vCPU-hours."]}}